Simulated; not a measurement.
{"formula": "Na2PbHgBr6", "space_group": "R3", "property": "band gap", "method": {"name": "HSE06, without phonons or spin–orbit coupling, but for the values that name the coupling", "program": "dft", "known_error": "In our tests on 150 semiconductors to which it gave 1 to 4 eV, HSE06 missed the measured gap by 0.3 eV on average, and was up to about 1 eV too narrow in ionic ones."}, "notes": ["HSE06's band edges were sought on its k-mesh, at points where the ground state's bands lie at or near their edges, and where its own levels pointed to a narrower gap. So a place that symmetry doesn't fix is usually taken from those bands, and is only rough.", "The change that spin–orbit coupling makes to the gap is from HSE06 made self-consistent with it.", "In our tests on five halides of Tl or Pb, HSE06's gap with the coupling was 0.4 to 1.0 eV narrower than the measured one.", "Coordinates of k are in the reciprocal axes of the conventional cell."], "values": {"band_gap_eV": 2.71, "gap_type": "indirect", "valence_top_at": "zone-boundary point k = (0, 0.5, 1)", "conduction_bottom_at": "zone-boundary point k = (0.5, 0, 0.5)", "least_direct_gap_eV": 3.11, "least_direct_gap_at": "near k = (0.5, −0.11, 0.78)", "band_gap_with_spin_orbit_eV": 2.57, "least_direct_gap_with_spin_orbit_eV": 2.94}, "structure": {"cell": {"a": 7.313, "c": 19.88}, "sites": [["Na", "3a", 0, 0, 0], ["Na", "3a", 0, 0, 0.4972], ["Pb", "3a", 0, 0, 0.1946], ["Hg", "3a", 0, 0, 0.6932], ["Br", "9b", 0.0181, 0.3404, 0.7596], ["Br", "9b", 0.0289, 0.6595, 0.2646]], "relaxed_in": "r²SCAN+rVV10", "starting_structure": "a calculated one from the Alexandria database"}, "ground_state": {"method": "r²SCAN+rVV10", "program": "dft", "energy_above_hull_meV_per_atom": 43, "band_gap_eV": 2.16, "band_gap_with_spin_orbit_eV": 2.05, "magnetic_order": "none"}, "run_times": {"this_property": ["HSE06 single point with band energies, 2 runs (10 atoms): 10 s (16 k-points, bands at 4 k-points) and 52 s (50 k-points, bands at 3 k-points) on 16 vCPUs.", "HSE06+SOC single point with band energies (10 atoms, 16 k-points, bands at 4 k-points): 4.0 min on 16 vCPUs (Intel Xeon).", "Together these used 81 vCPU-minutes."]}}